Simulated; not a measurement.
{"formula": "Ba2OSe", "space_group": "Pmn2_1", "property": "point defect", "of": {"defect": "interstitial H"}, "method": {"name": "r²SCAN+rVV10 supercell at one k-point, searched from several starting structures in PBEsol, relaxed in VASP, given its energies by single points in our DFT code, corrected for its size, and set against HSE06's band edges", "program": "VASP 6.6.1 for the supercells' structures, with our DFT code for their energies, our DFT code for the band edges and the permittivity, and pydefect 0.10.1 for the correction", "known_error": "Hydrogen's levels were 0.07 eV from measured ones on average in eight semiconductors; formation energies were 0.5 eV off for Schottky and Frenkel pairs, nearly all in halides, and a like calculation of neutral oxygen vacancies was 0.8 eV off. All those tests but the oxygen vacancies' had VASP's energies for the supercells, and not our DFT code's. The cells weren't relaxed again in our DFT code, which would usually change the energies only slightly."}, "notes": ["Charges from +1 to −1 were calculated, in a supercell of 48 atoms whose images lie 10.7 Å apart. There, at one mean-value k-point, away from Γ, VASP relaxed eleven defect structures with PBEsol, and then, with r²SCAN+rVV10, the best at each charge that the defect held. A relaxation stops, often at its first step in the second functional, once it is predicted to gain under 4 meV more in the first or 8 meV in the second, and that gain is counted. One that runs out of steps may have up to 50 meV left. The size correction (after Kumagai and Oba) uses a static permittivity of 13 to 22 by axis.", "Only its likeliest places were calculated, so a lower one may have been missed. Only the nearest neighbours are listed, so longer bonds may be left out. HSE06 often makes so wide a gap too narrow, by a few tenths of an eV or, in the widest, by over 2 eV, so levels may lie further from one edge or both than is given, and one just inside the true gap may be missed. The edges' error also passes into the formation energies of charged states, and of those with a shallow or localised carrier.", "The remaining notes are on the crystal's structure and ground state.", "The gap in r²SCAN+rVV10 is typically 20 to 30% too narrow, by our tests."], "caution": "The crystal's structure or ground state is in some doubt; see the notes after the results.", "values": {"host_band_gap_eV": 2.9, "stable_charges": [1, -1], "transition_levels": [{"charges": "+1/-1", "above_valence_band_eV": 2.08, "below_conduction_band_eV": 0.82}], "formation_energy_with_fermi_level_at_valence_band_top_eV": {"+1": -1.06, "-1": 3.1}, "formation_energy_with_fermi_level_in_mid_gap_eV": 0.39, "growth_for_these_energies": {"favours_the_defect": "most", "chemical_potentials_from_elements_at_0_K_eV": {"H": -0.71}, "in_equilibrium_with": ["H₂ gas at 1000 K and 1 bar"]}}, "structure": {"cell": {"a": 4.107, "b": 8.483, "c": 6.553}, "sites": [["Ba", "2a", 0, 0.07, 0], ["Ba", "2a", 0, 0.6508, 0.0856], ["O", "2a", 0, 0.1251, 0.6207], ["Se", "2a", 0, 0.6479, 0.5933]], "relaxed_in": "r²SCAN+rVV10", "starting_structure": "a calculated one from the Open Quantum Materials Database"}, "ground_state": {"method": "r²SCAN+rVV10", "program": "our DFT code", "energy_above_hull_meV_per_atom": 104, "magnetic_order": "none"}, "notes_on_the_results": {"notes": ["Aligned by the mean electrostatic potential, HSE06's valence-band top lies 0.37 eV below r²SCAN+rVV10's, and its conduction-band bottom 0.29 eV above r²SCAN+rVV10's, whose gap is 2.24 eV with the supercell's settings. Unless it is said below, a deep level stays put while those edges move, so its depth changes by that edge's shift.", "The formation energies and levels are from single points in our DFT code with r²SCAN+rVV10, at the same k-point, on the structures that VASP relaxed: the perfect cell's and the defect's at charges of +1, 0 and −1. The elements' energies are our DFT code's too, as the chemical potentials are. The structures, the spins and the orbitals that decide which states count are VASP's. So are r²SCAN's own gap and band edges above.", "The level (+1/−1) takes more than one electron at once (negative U), and there the charge 0 lies 0.80 eV higher by a hydrogen-like estimate.", "At a charge of +1, it has 1 O at 0.98 Å. At a charge of −1, it has 4 Ba at 2.37 to 2.46 Å and 2 O at 2.67 Å.", "H₂ is taken as no richer than at 1000 K and 1 bar, and all else is at 0 K. Steam and hydrogen's other gaseous compounds are counted only as solids at 0 K, so in a crystal that hydrogen reduces easily the true formation energy is higher. With the Fermi level less than 1.06 eV above the valence-band top its energy is below zero, so it would form until it had pushed the Fermi level back.", "The remaining notes are on the crystal's structure and ground state.", "Another structure of this formula, one built by analogy with a form of Ba₂OTe, in space group P4/nmm, lies 75 meV per atom below the crystal."]}, "run_times": {"this_property": ["Our DFT code, r²SCAN single point, 2 runs (8 atoms): 15 s (54 k-points) and 27 s (168 k-points) on 4 vCPUs (Intel Xeon).", "Our DFT code, r²SCAN single point with band energies, 3 runs (8 atoms): from 15 s (54 k-points, bands at 4 k-points) to 45 s (54 k-points, bands at 84 k-points) on 4 vCPUs (Intel Xeon), summing to 77 s.", "Our DFT code, HSE06 single point with band energies (8 atoms, 54 k-points, bands at 4 k-points): 80 s on 16 vCPUs (Intel Xeon).", "Our DFT code, r²SCAN DFPT Γ-point phonons, permittivity and Born charges with their ground state (8 atoms, 72 k-points, further k-points of its own for the field's response): 55 s on 16 vCPUs (Intel Xeon).", "pydefect, finite-size charge corrections, 11 runs: 2 s each on 4 vCPUs (AMD EPYC), summing to 22 s.", "Our DFT code, r²SCAN+rVV10 single point, 4 runs (1 k-point): from 43 s to 50 s (both of those: 49 atoms, charged cell) on 4 vCPUs (Intel Xeon), summing to 3.1 min.", "Our DFT code, r²SCAN+rVV10 single point with band energies (8 atoms, 108 k-points, bands at 4 k-points): 32 s on 4 vCPUs (Intel Xeon).", "Its runs, timed or not, include those on the perfect crystal, and any on an element, but not those behind its hull of competing phases."]}}